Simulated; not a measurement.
{"series": "Guests put into the same voids of amorphous Cu₅₀Zr₅₀, in which only the guest changes", "guest": "Mo", "host": "amorphous Cu₅₀Zr₅₀", "what": "One extra Mo atom, put in turn into each cell's roomiest void and the roomiest that lies 4.5 Å or more from that, and the lowest way that was found out of the place in which it comes to rest. That can be the site of a host atom, which it has pushed away. These are single hops, often uphill or with neighbours moving too, and not a path across the film.", "method": "Plane-wave PAW DFT in our DFT code, in neutral cells at the host's own lattice, with a Gaussian smearing of 0.1 eV and no vibrational terms. r²SCAN relaxed the atoms to about 0.025 eV/Å, and ran climbing-image elastic bands to 0.06, at the one k-point (¼, ¼, ¼) and without the program's default test that a top has only one unstable direction. Its energies are single points with a search for lower electronic states, on a shifted 2×2×2 mesh, with a smooth cutoff centred on 510 eV, and are extrapolated to no smearing. PBEsol and RPBE have the same structures, scaled to the host's volume in that functional, with no relaxation or search of their own, so a very low barrier can come out negative. They start from r²SCAN's state, or for a foreign guest from V to Ni afresh, with a moment on it.", "search": "The learned potential PET-MAD-S 1.6 let the guest fall, up to six times, to any lower state that it found within 2 Å or behind a barrier under 0.3 eV. It then pulled it in up to 16 directions until it rested in a well 2 Å or more away, and relaxed up to six of those paths. r²SCAN ran up to four of the lowest. From r²SCAN's start, another learned potential then made bands to up to 32 points around the guest, and r²SCAN ran up to three of the lowest. Where r²SCAN met a lower start, both searches proposed again from there, for up to six rounds in all. r²SCAN's lowest band from the last start that moves the guest 1.8 Å or more is given, with any that ends in a well preferred. In 1 of the voids a like guest's result pointed to a much lower path or site, so its path, or its whole structure with this guest in its place, was tried too, with more rounds from any lower start. ", "definitions": "The solution energy is the cell's with the guest, less the host's and that of an atom of the guest's element. Where the host relaxed to a lower state once the guest was taken out, that state is the reference (host_settled_by_eV). The barrier is the path's top over its start, and the top over the element is the sum of those two. Any settling of the glass along the path counts in its top and end. An element's reference is its crystal, relaxed in each functional: body-centred cubic Mo. A rate is (kT/h) exp(−barrier/kT), with that prefactor assumed, for a guest that is already at the start. It ignores the hop back, and so is no rate of diffusion. Neighbours lie within 0.45 Å of the sum of the two covalent radii. Charges and volumes are Bader's, and are null where the program warned of unstable basins at or beside the guest, and for Be, whose charges proved erratic. Moments are Hirshfeld's, and in a host that is otherwise no magnet a small one on the cell alone may be an artefact. atoms_near lists those within 3.6 Å of the guest, by their x, y and z from it in Å. band is at the one k-point, and gives each image's distance of the guest from its start in Å, and its energy in eV. Of the other bands, an unfinished one was usually stopped as too high, so its top is no saddle, and one to no well ends under 0.05 eV below its top. band's_warnings are the program's own codes. estimated_change_at_a_relaxed_volume_eV comes from the pressures and the bulk modulus, and isn't included in any value.", "lab_check": "This missed its check. In 16 scored cases in glasses of metals alone, the main method's mean barrier was on average 48% from the measured activation energy of diffusion (Hahn et al., 1987; Dörner and Mehrer, 1991; Sharma et al., 1994; Faupel et al., 2003; Rigoni et al., 2024), and too low in all, where our mark was 20%. So these single hops' barriers and rates shouldn't be taken for those of long-range diffusion. Changes between guests in one glass were off by a mean of 0.18 eV, or 65% of their measured size, and 8 of the 8 over 0.3 eV had the right sign. Ag's mean barrier in CuZr was 32% over a doubtful measurement that we had set aside beforehand. No solution energy was checked.", "known_errors": "Sites differ, so in nitrides and carbides a case's mean solution energy has a standard error of about 0.24 eV (34% of its typical size), and its mean barrier one of 0.23 eV (18%). In other hosts those are 0.16 eV (26%) and 0.18 eV (16%). A missed path leaves a barrier too high, and a missed site leaves a solution energy too high and usually its barrier too low. A settling of the glass that no run exposed counts as binding, and leaves a solution energy too low. The later rounds of the search lowered the first round's top by over 0.1 eV in 161 of 791 voids. In 5% of hops the motion across the top is chiefly the host's, so the barrier of the guest's own step may differ. In 15 cases, a search twice as hard from another seed moved 90 solution energies by a mean of 0.24 eV (31% of their mean size): 22 down and 14 up by over 0.1 eV, and at worst by 2.0. It moved 88 barriers by a mean of 0.29 eV (22% of their mean size): 22 down and 24 up by over 0.1 eV, and at worst by 2.5. It moved those 15 cases' mean barriers by a mean of 0.16 eV (12% of their mean size). Going from the one k-point to the mesh moved 1309 barriers of voids and vacancies by a mean of 0.05 eV (5% of their mean size), and a 3×3×3 mesh then moved 16 voids' barriers by a mean of 0.02 eV (1% of their mean size). VASP's r²SCAN, on the same structures, differed from 23 barriers by a mean of 0.005 eV (0.5% of their mean size). The test of a top's order left 13 voids' barriers unchanged, 12 of them in metallic glasses. Three more, in trial cells of nitrides, gave no comparison, as the repeat found a lower start. No larger cell was tried.", "the_host": {"cells": "3 periodic cells with no surface, chosen from four or five for a low energy and no strong Bragg peak, though so small a cell can be partly ordered or demixed. Learned potentials quenched them from the melt (NEP89, under 1 GPa, at about 1 and 6 K/ps). The learned PET-MAD-S 1.6 annealed each briefly and kept whichever of 530 or more local disturbances, swaps of unlike atoms among them, lowered it, and r²SCAN relaxed it to about zero stress. Such a glass can still settle further, and a deposited film can be more porous, less pure or crystalline.", "atoms_in_a_cell": {"Cu": 50, "Zr": 50}, "in_r²SCAN_without_spin": {"density_g_cm3": 7.39, "one_cell's_rough_bulk_modulus_GPa": 120, "states_at_the_Fermi_level_per_eV_and_atom": 0.82}}, "over_the_voids": {"solution_energy_eV": {"count": 6, "mean": {"r²SCAN": 0.79, "PBEsol": 0.75, "RPBE": 0.71}, "r²SCAN's_range": [0.66, 0.91], "r²SCAN's_standard_error": 0.03, "methods'_agreement_beyond_0.05_eV": {"on_each_member's_sign": {"agree": 6, "disagree": 0}, "on_each_pair's_order": {"agree": 8, "disagree": 2, "too_close_to_tell": 5}}}, "barrier_eV": {"count": 6, "mean": {"r²SCAN": 0.87, "PBEsol": 0.9, "RPBE": 0.84}, "r²SCAN's_range": [0.48, 1.28], "r²SCAN's_standard_error": 0.13, "methods'_agreement_beyond_0.05_eV": {"on_each_member's_sign": {"agree": 6, "disagree": 0}, "on_each_pair's_order": {"agree": 12, "disagree": 0, "too_close_to_tell": 3}}}, "top_over_the_element_eV": {"count": 6, "mean": {"r²SCAN": 1.67, "PBEsol": 1.66, "RPBE": 1.55}, "r²SCAN's_range": [1.14, 2.19], "r²SCAN's_standard_error": 0.16, "methods'_agreement_beyond_0.05_eV": {"on_each_member's_sign": {"agree": 6, "disagree": 0}, "on_each_pair's_order": {"agree": 14, "disagree": 1}}}}, "voids": [{"cell": 1, "solution_energy_eV": {"r²SCAN": 0.8, "PBEsol": 0.75}, "barrier_eV": {"r²SCAN": 0.61, "PBEsol": 0.59, "RPBE": 0.62}, "top_over_the_element_eV": {"r²SCAN": 1.41, "PBEsol": 1.34, "RPBE": 1.26}, "end_over_start_eV": {"r²SCAN": 0.51, "PBEsol": 0.49, "RPBE": 0.55}, "log10_of_the_hop's_rate_per_s": {"100 °C": {"r²SCAN": 4.6, "PBEsol": 4.9, "RPBE": 4.5, "spread": 0.4}, "400 °C": {"r²SCAN": 8.6, "PBEsol": 8.7, "RPBE": 8.5, "spread": 0.2}}, "in_r²SCAN": {"start's_distance_from_the_void_Å": 0.2, "at_the_start": {"neighbours": {"Cu": {"count": 1, "shortest_Å": 3.04, "mean_Å": 3.04}, "Zr": {"count": 8, "shortest_Å": 2.54, "mean_Å": 2.78}}, "charge_e": -1.97, "volume_Å³": 26.0, "moment_μB": 0.0, "atoms_near": "Zr 2.31 -0.83 0.67; Zr -1.48 1.93 -0.93; Zr -0.22 0.37 2.60; Zr 0.14 -2.05 -1.66; Zr -2.66 -0.85 0.13; Zr 1.56 0.73 -2.23; Zr 1.54 2.30 0.98; Cu -1.35 -0.09 -2.72; Zr -0.55 -2.74 1.67"}, "host_atoms_displaced_over_1_Å_at_the_start": {}, "rise_in_the_cell's_pressure_on_insertion_GPa": 1.33, "estimated_change_at_a_relaxed_volume_eV": {"solution_energy": -0.08, "barrier": 0.01}, "at_the_top": {"neighbours": {"Cu": {"count": 3, "shortest_Å": 2.94, "mean_Å": 3.04}, "Zr": {"count": 7, "shortest_Å": 2.49, "mean_Å": 2.78}}, "charge_e": null, "moment_μB": 0.0, "atoms_near": "Zr 0.25 -0.15 -2.48; Zr -0.72 -1.32 2.00; Zr 2.51 0.99 0.27; Zr 0.00 1.91 2.04; Zr -2.72 0.61 0.22; Cu 2.07 -1.92 0.79; Zr -1.63 -2.33 -0.73; Cu 1.62 -0.16 2.55; Cu 1.05 -2.70 -1.26; Zr -0.97 2.98 -0.91"}, "moving_most_across_the_top": "the guest", "at_the_end": {"neighbours": {"Cu": {"count": 4, "shortest_Å": 2.69, "mean_Å": 2.9}, "Zr": {"count": 8, "shortest_Å": 2.43, "mean_Å": 2.98}}, "charge_e": null, "moment_μB": 0.0}, "jump_Å": 2.07, "neighbours_left_behind": 3, "other_atoms_that_moved_over_1_Å": [], "band": [[0.0, 0.0], [0.2, 0.04], [0.4, 0.16], [0.6, 0.3], [1.0, 0.44], [1.3, 0.58], [1.7, 0.68], [2.1, 0.61]], "other_bands'_tops_eV": ["0.75", "1.02 (unfinished)", "1.02 (unfinished)", "1.03 (unfinished)", "1.14 (unfinished)"], "moved_with_spin": false, "rise_in_the_cell's_pressure_from_start_to_top_GPa": -0.06}}, {"cell": 1, "took_the_site_of_a_host_atom": "Zr", "solution_energy_eV": {"r²SCAN": 0.86, "PBEsol": 0.74, "RPBE": 0.74}, "barrier_eV": {"r²SCAN": 1.24, "PBEsol": 1.21, "RPBE": 1.13}, "top_over_the_element_eV": {"r²SCAN": 2.09, "PBEsol": 1.95, "RPBE": 1.87}, "end_over_start_eV": {"r²SCAN": 0.22, "PBEsol": 0.35, "RPBE": 0.25}, "log10_of_the_hop's_rate_per_s": {"100 °C": {"r²SCAN": -3.8, "PBEsol": -3.5, "RPBE": -2.4, "spread": 1.4}, "400 °C": {"r²SCAN": 3.9, "PBEsol": 4.1, "RPBE": 4.7, "spread": 0.8}}, "in_r²SCAN": {"start's_distance_from_the_void_Å": 2.1, "at_the_start": {"neighbours": {"Cu": {"count": 6, "shortest_Å": 2.66, "mean_Å": 2.87}, "Zr": {"count": 8, "shortest_Å": 2.66, "mean_Å": 3.13}}, "charge_e": -0.62, "volume_Å³": 21.3, "moment_μB": 0.0, "atoms_near": "Zr -0.70 -0.17 2.56; Cu -0.86 -1.86 -1.70; Zr -0.05 -2.72 0.73; Zr 0.30 2.73 0.68; Cu -1.24 2.22 -1.25; Cu -2.21 1.48 1.04; Cu 2.12 -1.43 1.37; Cu -2.47 -1.36 0.73; Zr 2.91 0.35 -0.39; Cu 1.45 1.95 -1.85; Zr -0.22 0.36 -3.10; Zr -3.01 -0.01 -1.66; Zr 2.17 -2.34 -1.61"}, "host_atoms_displaced_over_1_Å_at_the_start": {"Cu": 1, "Zr": 1}, "rise_in_the_cell's_pressure_on_insertion_GPa": 0.99, "estimated_change_at_a_relaxed_volume_eV": {"solution_energy": -0.04, "barrier": -0.04}, "at_the_top": {"neighbours": {"Cu": {"count": 4, "shortest_Å": 2.5, "mean_Å": 2.61}, "Zr": {"count": 6, "shortest_Å": 2.55, "mean_Å": 2.94}}, "charge_e": -0.57, "volume_Å³": 20.4, "moment_μB": 0.0, "atoms_near": "Cu 0.30 -1.85 -1.65; Zr 1.65 1.68 0.98; Cu -0.01 2.42 -0.95; Zr -2.12 -0.01 -1.51; Cu -1.53 -1.79 1.24; Cu -1.11 1.96 1.48; Zr 1.03 -2.46 0.97; Zr 0.14 -0.14 2.95; Zr 0.87 0.58 -2.90; Cu 3.01 -0.94 1.62"}, "moving_most_across_the_top": "the guest", "at_the_end": {"neighbours": {"Cu": {"count": 4, "shortest_Å": 2.42, "mean_Å": 2.63}, "Zr": {"count": 6, "shortest_Å": 2.61, "mean_Å": 2.79}}, "charge_e": -0.84, "volume_Å³": 20.0, "moment_μB": 0.0}, "jump_Å": 2.34, "neighbours_left_behind": 7, "other_atoms_that_moved_over_1_Å": ["Zr 2.4", "Cu 2.1", "Cu 1.8"], "band": [[0.0, 0.0], [0.0, 0.05], [0.2, 0.31], [0.4, 0.61], [0.7, 0.95], [1.2, 1.24], [1.6, 1.11], [1.8, 0.86], [2.0, 0.61], [2.2, 0.29], [2.3, 0.19]], "other_bands'_tops_eV": ["1.45 (unfinished)", "1.52 (unfinished)", "1.64 (unfinished)", "1.65 (unfinished)", "1.66 (unfinished)"], "moved_with_spin": false, "rise_in_the_cell's_pressure_from_start_to_top_GPa": 0.37}}, {"cell": 2, "solution_energy_eV": {"r²SCAN": 0.76, "PBEsol": 0.7, "RPBE": 0.69}, "barrier_eV": {"r²SCAN": 0.84, "PBEsol": 0.9, "RPBE": 0.85}, "top_over_the_element_eV": {"r²SCAN": 1.61, "PBEsol": 1.6, "RPBE": 1.53}, "end_over_start_eV": {"r²SCAN": 0.41, "PBEsol": 0.49, "RPBE": 0.34}, "log10_of_the_hop's_rate_per_s": {"100 °C": {"r²SCAN": 1.5, "PBEsol": 0.7, "RPBE": 1.4, "spread": 0.8}, "400 °C": {"r²SCAN": 6.8, "PBEsol": 6.4, "RPBE": 6.8, "spread": 0.4}}, "in_r²SCAN": {"start's_distance_from_the_void_Å": 0.7, "at_the_start": {"neighbours": {"Cu": {"count": 4, "shortest_Å": 2.53, "mean_Å": 2.8}, "Zr": {"count": 7, "shortest_Å": 2.51, "mean_Å": 2.89}}, "charge_e": null, "moment_μB": 0.0, "cell's_moment_μB": 1.6, "atoms_near": "Zr -0.91 1.03 2.10; Cu -0.31 -1.60 1.94; Zr 2.07 -1.18 -0.93; Cu -0.79 -0.96 -2.32; Zr 2.00 1.90 0.66; Zr 0.72 1.41 -2.39; Zr -2.46 -1.59 -0.16; Cu -0.16 -2.90 -0.62; Zr -2.33 1.60 -0.95; Cu -0.30 3.05 0.01; Zr 2.11 -0.65 2.76"}, "host_atoms_displaced_over_1_Å_at_the_start": {}, "rise_in_the_cell's_pressure_on_insertion_GPa": 0.97, "estimated_change_at_a_relaxed_volume_eV": {"solution_energy": -0.04, "barrier": -0.03}, "at_the_top": {"neighbours": {"Cu": {"count": 1, "shortest_Å": 2.43, "mean_Å": 2.43}, "Zr": {"count": 8, "shortest_Å": 2.54, "mean_Å": 2.93}}, "charge_e": -1.54, "volume_Å³": 24.8, "moment_μB": 0.0, "cell's_moment_μB": 1.0, "atoms_near": "Cu -0.73 1.21 1.98; Zr 0.35 -0.97 -2.32; Zr 1.93 -0.17 1.69; Zr -2.43 -0.79 -0.66; Zr 1.92 1.63 -1.02; Zr -1.00 1.87 -2.05; Zr -1.07 -1.55 2.28; Cu -2.59 2.06 0.07; Zr 1.16 -3.12 0.10"}, "moving_most_across_the_top": "the guest", "at_the_end": {"neighbours": {"Cu": {"count": 2, "shortest_Å": 2.66, "mean_Å": 2.68}, "Zr": {"count": 8, "shortest_Å": 2.72, "mean_Å": 2.88}}, "charge_e": -1.5, "volume_Å³": 24.1, "moment_μB": 0.0, "cell's_moment_μB": 1.4}, "jump_Å": 3.24, "neighbours_left_behind": 6, "other_atoms_that_moved_over_1_Å": ["Cu 2.5", "Zr 1.3"], "band": [[0.0, 0.0], [0.1, 0.25], [0.2, 0.47], [0.4, 0.35], [1.0, 0.61], [1.8, 0.72], [2.4, 0.85], [2.9, 0.62], [3.1, 0.57], [3.2, 0.63], [3.2, 0.51]], "band's_warnings": ["neb_end_point"], "other_bands'_tops_eV": ["1.17", "1.18", "1.27", "1.27", "1.42 (unfinished)"], "moved_with_spin": false, "rise_in_the_cell's_pressure_from_start_to_top_GPa": 0.29}}, {"cell": 2, "took_the_site_of_a_host_atom": "Cu", "solution_energy_eV": {"r²SCAN": 0.91, "PBEsol": 0.9, "RPBE": 0.81}, "barrier_eV": {"r²SCAN": 1.28, "PBEsol": 1.3, "RPBE": 1.24}, "top_over_the_element_eV": {"r²SCAN": 2.19, "PBEsol": 2.2, "RPBE": 2.04}, "end_over_start_eV": {"r²SCAN": 0.21, "PBEsol": 0.03, "RPBE": 0.2}, "log10_of_the_hop's_rate_per_s": {"100 °C": {"r²SCAN": -4.3, "PBEsol": -4.7, "RPBE": -3.9, "spread": 0.8}, "400 °C": {"r²SCAN": 3.6, "PBEsol": 3.4, "RPBE": 3.9, "spread": 0.5}}, "in_r²SCAN": {"start's_distance_from_the_void_Å": 2.4, "at_the_start": {"neighbours": {"Cu": {"count": 3, "shortest_Å": 2.63, "mean_Å": 2.85}, "Zr": {"count": 7, "shortest_Å": 2.62, "mean_Å": 2.83}}, "charge_e": null, "moment_μB": 0.0, "cell's_moment_μB": 1.9, "atoms_near": "Zr -2.55 0.47 -0.40; Cu 1.43 -1.24 1.82; Zr 2.33 1.13 0.62; Zr -0.30 -1.42 -2.38; Cu -0.74 2.71 0.25; Zr 0.21 2.05 -1.99; Zr -1.37 -1.74 1.83; Zr -1.21 1.16 2.48; Zr 2.24 -1.96 -0.64; Cu 2.01 0.22 -2.37; Cu 1.31 0.83 3.17; Cu -2.63 -2.29 -0.89"}, "host_atoms_displaced_over_1_Å_at_the_start": {"Cu": 2, "Zr": 1}, "rise_in_the_cell's_pressure_on_insertion_GPa": 1.12, "estimated_change_at_a_relaxed_volume_eV": {"solution_energy": -0.06, "barrier": -0.04}, "at_the_top": {"neighbours": {"Cu": {"count": 4, "shortest_Å": 2.48, "mean_Å": 2.7}, "Zr": {"count": 5, "shortest_Å": 2.47, "mean_Å": 2.76}}, "charge_e": null, "moment_μB": 0.0, "atoms_near": "Zr 1.33 -2.04 0.43; Cu 0.75 0.85 -2.21; Cu -1.27 1.36 1.65; Zr -1.34 -1.34 -1.65; Zr 1.46 1.25 1.78; Cu 0.01 -0.85 2.55; Zr -1.00 2.43 -0.87; Cu 1.66 -1.49 -2.19; Zr 3.33 0.42 -0.72; Cu 1.79 2.75 -1.17"}, "moving_most_across_the_top": "the guest", "at_the_end": {"neighbours": {"Cu": {"count": 5, "shortest_Å": 2.63, "mean_Å": 2.8}, "Zr": {"count": 7, "shortest_Å": 2.64, "mean_Å": 2.89}}, "charge_e": -0.92, "volume_Å³": 20.7, "moment_μB": 0.0, "cell's_moment_μB": 0.2}, "jump_Å": 2.76, "neighbours_left_behind": 4, "other_atoms_that_moved_over_1_Å": ["Cu 3.3", "Cu 2.3", "Zr 1.2"], "band": [[0.0, 0.0], [0.4, 0.26], [0.8, 0.46], [1.1, 0.21], [0.9, 0.66], [1.5, 1.26], [2.0, 1.18], [2.5, 0.83], [2.7, 0.46], [2.7, 0.18], [2.8, 0.15]], "other_bands'_tops_eV": ["1.40", "1.44 (unfinished)", "1.51 (unfinished)", "1.58 (unfinished)", "1.71 (unfinished)"], "moved_with_spin": false, "rise_in_the_cell's_pressure_from_start_to_top_GPa": 0.37}}, {"cell": 3, "solution_energy_eV": {"r²SCAN": 0.77, "PBEsol": 0.88, "RPBE": 0.87}, "barrier_eV": {"r²SCAN": 0.78, "PBEsol": 0.82, "RPBE": 0.66}, "top_over_the_element_eV": {"r²SCAN": 1.56, "PBEsol": 1.7, "RPBE": 1.53}, "end_over_start_eV": {"r²SCAN": 0.34, "PBEsol": 0.36, "RPBE": 0.29}, "log10_of_the_hop's_rate_per_s": {"100 °C": {"r²SCAN": 2.3, "PBEsol": 1.8, "RPBE": 4.0, "spread": 2.2}, "400 °C": {"r²SCAN": 7.3, "PBEsol": 7.0, "RPBE": 8.2, "spread": 1.2}}, "in_r²SCAN": {"start's_distance_from_the_void_Å": 1.1, "at_the_start": {"neighbours": {"Cu": {"count": 6, "shortest_Å": 2.48, "mean_Å": 2.85}, "Zr": {"count": 6, "shortest_Å": 2.65, "mean_Å": 2.82}}, "charge_e": null, "moment_μB": 0.0, "cell's_moment_μB": 2.3, "atoms_near": "Cu -1.21 -0.40 2.13; Zr 1.78 1.75 -0.91; Zr 2.09 -1.77 -0.12; Cu -0.83 1.83 -1.86; Zr -1.03 -2.32 -1.09; Zr -2.56 1.18 0.25; Cu 1.34 -0.89 2.38; Cu -0.31 -2.54 1.35; Zr 0.81 -0.55 -2.76; Cu -2.06 -0.22 -2.14; Zr 1.21 1.80 2.11; Cu -0.47 3.07 0.30; Cu -2.95 -1.56 1.13"}, "host_atoms_displaced_over_1_Å_at_the_start": {"Cu": 1}, "rise_in_the_cell's_pressure_on_insertion_GPa": 1.3, "estimated_change_at_a_relaxed_volume_eV": {"solution_energy": -0.08, "barrier": -0.03}, "at_the_top": {"neighbours": {"Cu": {"count": 3, "shortest_Å": 2.57, "mean_Å": 2.8}, "Zr": {"count": 7, "shortest_Å": 2.5, "mean_Å": 2.86}}, "charge_e": -1.24, "volume_Å³": 23.2, "moment_μB": 0.0, "cell's_moment_μB": 0.8, "atoms_near": "Zr 0.04 2.44 -0.54; Cu 0.21 -0.37 2.54; Cu -2.01 0.58 1.56; Zr 1.49 -2.18 -0.07; Zr -0.87 0.18 -2.61; Zr -2.37 -1.46 -0.52; Zr 2.29 0.47 -1.60; Zr 2.42 0.99 1.43; Cu -1.71 -1.86 1.98; Zr -0.29 2.49 2.44"}, "moving_most_across_the_top": "Zr, 2.6 Å from the guest", "at_the_end": {"neighbours": {"Cu": {"count": 4, "shortest_Å": 2.68, "mean_Å": 3.06}, "Zr": {"count": 9, "shortest_Å": 2.56, "mean_Å": 3.02}}, "charge_e": -1.18, "volume_Å³": 23.3, "moment_μB": 0.0, "cell's_moment_μB": 2.8}, "jump_Å": 2.45, "neighbours_left_behind": 5, "other_atoms_that_moved_over_1_Å": ["Zr 2.3", "Cu 1.3", "Zr 1.2"], "band": [[0.0, 0.0], [0.3, 0.06], [0.6, 0.17], [0.9, 0.32], [1.2, 0.52], [1.5, 0.78], [1.7, 0.86], [1.9, 0.83], [2.1, 0.63], [2.3, 0.46], [2.5, 0.4]], "other_bands'_tops_eV": ["1.19 (unfinished)", "1.48 (unfinished)", "1.59 (unfinished)", "1.61 (unfinished)", "1.80 (unfinished)"], "moved_with_spin": false, "rise_in_the_cell's_pressure_from_start_to_top_GPa": 0.26}}, {"cell": 3, "solution_energy_eV": {"r²SCAN": 0.66, "PBEsol": 0.56, "RPBE": 0.54}, "barrier_eV": {"r²SCAN": 0.48, "PBEsol": 0.58, "RPBE": 0.55}, "top_over_the_element_eV": {"r²SCAN": 1.14, "PBEsol": 1.13, "RPBE": 1.09}, "end_over_start_eV": {"r²SCAN": 0.27, "PBEsol": 0.4, "RPBE": 0.33}, "log10_of_the_hop's_rate_per_s": {"100 °C": {"r²SCAN": 6.4, "PBEsol": 5.1, "RPBE": 5.4, "spread": 1.3}, "400 °C": {"r²SCAN": 9.5, "PBEsol": 8.8, "RPBE": 9.0, "spread": 0.7}}, "in_r²SCAN": {"start's_distance_from_the_void_Å": 0.9, "at_the_start": {"neighbours": {"Cu": {"count": 3, "shortest_Å": 2.72, "mean_Å": 2.89}, "Zr": {"count": 8, "shortest_Å": 2.49, "mean_Å": 2.89}}, "charge_e": null, "moment_μB": 0.0, "cell's_moment_μB": 1.4, "atoms_near": "Zr 0.28 0.58 -2.40; Zr 0.69 0.81 2.34; Zr 0.84 -2.36 1.03; Zr -2.50 0.71 0.80; Cu -1.02 2.37 -0.88; Cu 0.41 -2.08 -1.75; Zr 2.78 -0.29 -0.40; Zr -2.10 -2.29 -0.35; Zr 1.56 2.71 -0.21; Cu -2.43 0.62 -1.95; Cu -0.87 3.10 1.46; Zr -1.58 -1.65 2.76"}, "host_atoms_displaced_over_1_Å_at_the_start": {}, "rise_in_the_cell's_pressure_on_insertion_GPa": 1.1, "estimated_change_at_a_relaxed_volume_eV": {"solution_energy": -0.05, "barrier": 0.0}, "at_the_top": {"neighbours": {"Cu": {"count": 3, "shortest_Å": 2.73, "mean_Å": 2.97}, "Zr": {"count": 8, "shortest_Å": 2.51, "mean_Å": 2.92}}, "charge_e": -1.37, "volume_Å³": 24.1, "moment_μB": 0.0, "cell's_moment_μB": 1.2, "atoms_near": "Zr -1.28 1.93 0.97; Zr -0.47 -2.30 -1.07; Cu -0.97 1.61 -1.98; Zr 2.26 -1.51 0.67; Zr -0.12 -0.60 2.76; Zr 1.99 1.49 1.60; Zr 1.88 1.20 -1.98; Cu 1.97 -1.36 -1.95; Cu 0.53 2.96 -0.67; Zr -2.89 -0.18 -1.45; Zr -2.91 -0.65 1.78; Cu -1.47 -2.85 1.55"}, "moving_most_across_the_top": "Zr, 2.6 Å from the guest", "at_the_end": {"neighbours": {"Cu": {"count": 3, "shortest_Å": 2.79, "mean_Å": 2.97}, "Zr": {"count": 7, "shortest_Å": 2.62, "mean_Å": 2.89}}, "charge_e": null, "moment_μB": 0.0, "cell's_moment_μB": 1.8}, "jump_Å": 2.88, "neighbours_left_behind": 6, "other_atoms_that_moved_over_1_Å": ["Zr 2.1", "Cu 1.7", "Cu 1.3", "Zr 1.1"], "band": [[0.0, 0.0], [0.4, 0.25], [1.1, 0.24], [1.4, 0.51], [1.6], [1.8, 0.48], [2.4, 0.42], [2.9, 0.26], [2.9, -0.05], [2.9, 0.02], [2.9, 0.26]], "band's_warnings": ["neb_end_point"], "other_bands'_tops_eV": ["0.64", "1.10", "1.10", "1.23 (unfinished)", "1.23 (unfinished)", "1.23 (unfinished)", "1.23 (unfinished)"], "moved_with_spin": false, "rise_in_the_cell's_pressure_from_start_to_top_GPa": 0.01}}], "run_times": ["a search for paths on the learned potential PET-MAD-S 1.6 (101 atoms): 3,105 s on 16 vCPUs (AMD EPYC).", "r²SCAN relaxations and elastic bands in our DFT code, for a guest in a void, 14 runs (101 atoms): 49 to 144 s each on one H200.", "searches for saddles and their ends with a learned potential, and not DFT, 7 runs (101 atoms): 102 to 170 s each on one shared H100.", "searches for lower electronic states, and single points in r²SCAN, PBEsol and RPBE, in our DFT code, 7 runs (100 to 101 atoms): 63 to 293 s each on one H200.", "a search for paths on the learned potential PET-MAD-S 1.6 (101 atoms): 2,297 s on 4 vCPUs (AMD EPYC).", "r²SCAN relaxations and elastic bands in our DFT code, for a guest in a void, 2 runs (101 atoms): 41 to 43 s each on one H100.", "searches for lower electronic states, and single points in r²SCAN, PBEsol and RPBE, in our DFT code, 2 runs (100 to 101 atoms): 48 to 333 s each on one H100.", "r²SCAN relaxation of an element's crystal in our DFT code (1 atoms): 9 s on 8 vCPUs (AMD EPYC).", "PBEsol relaxation of an element's crystal in our DFT code (1 atoms): 7 s on 8 vCPUs (AMD EPYC).", "RPBE relaxation of an element's crystal in our DFT code (1 atoms): 6 s on 8 vCPUs (AMD EPYC)."]}